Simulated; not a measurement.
{"material": "amorphous SiO₂/largely crystalline HfO₂ with an oxide layer of 75% Zr and 25% B", "family": "dipole layers between amorphous silica and largely crystalline hafnia", "design": {"dopant": "B", "codopant": "Zr", "share": 75}, "added_cations_1e14_per_cm2": {"B": 1.81, "Zr": 5.44}, "method": "Learned potentials made this structure. NEP89 quenched the two films, and PET-MAD relaxed them, and then, with every mass set to 25 u, melted the middle of the stack at 5000 K, held it at 3200 K for 4.5 ps, cooled it to 1400 K in 9 ps and then to 100 K, and relaxed it. r²SCAN at 500 eV (PAW, Γ point, dipole correction) then relaxed it for up to 12 steps, towards 0.12 eV/Å. Atoms tagged 0 stayed where the potentials put them, and those tagged 2 moved as one body. The undoped stacks' and crystalline oxides' values were calculated beforehand in the DFT code, with the same PAW files. A threshold shift is the vacuum step of a blank, which is the same stack with a layer of HfO₂, less this stack's.", "check_against_measurements": "This method missed its check: for six elements, differences between mean shifts were 0.32 V off, where 0.25 was allowed and predicting no change gives 0.44. That supports a large change's direction, and not its size. The other quantities are unchecked. No measured shift was compared for B. No measured shift was compared for Zr.", "limits": "There is no silicon channel, gate metal or fixed charge, and the layer was put at the interface by hand. The potentials have no explicit long-range electrostatics. PET-MAD's energies favour large dipoles more than r²SCAN's do, so it probably exaggerates differences between layers. The slab's free faces can set its gap. The melt's height is fixed by an assumed volume for each oxide, which the added thickness mostly repeats.", "note": "This is one small glass. Its step scatters from glass to glass by 0.6 to 1.2 V, depending on the layer, so only the mean of many is a prediction. A state's shares are as the DFT code divides it among the atoms, and another division would give other shares.", "zero_of_the_shifts": "The blank only adds HfO₂ to HfO₂, which should shift nothing, yet its vacuum step lies 0.26 ± 0.05 V from that of the stack with no layer, for an unknown cause. So the zero of these shifts is unsure by about that much, and those from the blank were mostly more negative than the measured ones. This layer's mean shift is negative from the blank and positive from the stack with no layer, so the calculation doesn't show which way it moves a threshold.", "threshold_shift_of_all_cells_V": {"mean": -0.106, "standard_error": 0.074, "cells": 128, "mean_from_the_stack_with_no_layer": 0.158}, "r2SCAN": {"vacuum_step_hafnia_less_silica_eV": -1.865, "slab_gap_eV": 3.857, "highest_filled_state_shares": {"O": 0.95, "Si": 0.02, "Hf": 0.01, "Zr": 0.01, "B": 0.01}, "lowest_empty_state_shares": {"O": 0.39, "Si": 0.0, "Hf": 0.61, "Zr": 0.0, "B": 0.0}, "threshold_shift_V": 0.225, "largest_force_left_eV_per_angstrom": 0.231, "dopants": {"B": {"effective_coordination_number": 2.99, "oxygen_bond_angstrom": 1.371, "share_of_its_oxygens_on_Si": 0.5, "share_of_its_oxygens_on_Hf": 0.17}, "Zr": {"effective_coordination_number": 5.06, "oxygen_bond_angstrom": 2.082, "share_of_its_oxygens_on_Si": 0.48, "share_of_its_oxygens_on_Hf": 0.41}}, "Si_O_Si_bridges": 41, "oxygens_on_one_Si": 14, "O_O_bonds": 0}, "HSE06_on_that_structure": {"vacuum_step_hafnia_less_silica_eV": -2.01, "slab_gap_eV": 4.905}, "structure_from_the_learned_potentials": {"cell_angstrom": [10.5, 10.5, 29.0], "elements": "O O Si O Si O Si O O O O Si O Si O O Si O O O O O O Si O O O O Si O O O Si Si Si O O Si O O Si O Si O O Si Si O O Si O Si Si O Si Si O O O O O O O O O O O Si O O Si Si O O Hf Hf O O O Hf Hf O O O O Hf Hf O Hf O Hf Hf O O O O O O O Hf Hf O O O O O O O O O Hf Hf O O O Hf Hf O O Hf O Hf O O O O Hf O Hf Hf O Hf Hf O O O O O Hf O Hf O O O O Zr O O Zr O O B O O Zr O Zr B O O Zr O O O O Zr O", "tags": "00001100111011010101000000110000100001011011001110101111010001100100101011122122111212212221211121221111211112211212122221222111222112221212122111111111111111111111111", "positions_angstrom": [[2.664, 7.051, 7.463], [5.564, 3.476, 7.934], [6.219, 0.589, 6.964], [2.446, 10.055, 8.874], [3.945, 4.645, 11.693], [5.641, 8.347, 11.655], [6.163, 3.412, 6.434], [1.375, 8.033, 5.43], [0.43, 7.178, 12.156], [6.789, 6.588, 10.02], [0.104, 5.224, 10.492], [8.824, 4.387, 7.252], [5.22, 5.75, 11.914], [7.854, 2.906, 12.041], [7.292, 1.156, 8.076], [6.567, 3.543, 12.759], [5.41, 6.345, 5.94], [4.189, 7.05, 9.831], [6.736, 7.254, 5.631], [0.483, 9.574, 10.414], [0.376, 8.959, 7.681], [8.032, 5.595, 7.932], [9.531, 3.603, 8.492], [0.558, 3.048, 8.514], [3.46, 4.846, 8.512], [6.916, 9.828, 6.23], [6.125, 0.173, 12.956], [7.444, 2.176, 10.641], [0.179, 8.973, 6.083], [4.008, 6.889, 5.246], [3.392, 2.081, 8.534], [5.607, 4.732, 5.616], [1.009, 2.384, 11.53], [7.649, 8.38, 6.422], [3.836, 6.4, 8.39], [9.908, 4.815, 6.111], [5.872, 1.86, 5.967], [9.762, 10.389, 11.027], [5.21, 6.528, 7.539], [1.375, 7.463, 9.619], [3.487, 4.06, 14.555], [7.77, 8.082, 8.032], [5.471, 6.98, 10.829], [9.276, 7.255, 9.917], [9.162, 8.438, 5.784], [3.307, 0.58, 7.912], [8.016, 6.836, 9.006], [8.994, 9.796, 12.307], [2.205, 1.797, 12.422], [0.934, 4.253, 6.006], [9.98, 8.896, 17.817], [4.21, 3.451, 8.798], [7.394, 0.88, 9.674], [2.039, 4.653, 14.559], [1.205, 9.009, 9.082], [5.506, 9.963, 11.593], [0.987, 2.714, 5.384], [4.343, 3.647, 10.452], [1.383, 4.032, 7.535], [1.86, 5.415, 5.372], [4.829, 0.07, 7.66], [1.245, 2.836, 9.966], [8.743, 0.035, 9.794], [2.594, 0.757, 6.457], [7.766, 3.491, 6.452], [8.419, 1.917, 13.193], [0.278, 0.039, 5.576], [2.464, 6.873, 5.843], [3.986, 10.462, 11.73], [0.528, 1.597, 7.766], [0.212, 6.841, 10.6], [1.073, 1.298, 6.236], [8.916, 4.845, 17.677], [10.303, 3.475, 20.161], [7.188, 8.804, 20.092], [2.415, 8.739, 23.333], [0.944, 8.742, 21.94], [3.764, 2.571, 15.133], [8.915, 8.75, 21.733], [2.417, 1.737, 23.333], [3.922, 8.848, 19.019], [7.736, 6.809, 19.574], [5.336, 7.522, 19.833], [1.269, 10.49, 23.754], [4.582, 5.112, 15.081], [2.416, 5.235, 23.331], [10.333, 3.488, 22.218], [4.646, 7.71, 17.201], [7.67, 5.24, 23.317], [3.714, 6.988, 23.703], [5.079, 6.989, 22.227], [9.103, 5.255, 19.613], [3.713, 10.488, 23.708], [5.52, 2.127, 17.376], [3.891, 10.474, 14.811], [0.144, 1.747, 18.349], [8.916, 1.739, 21.735], [9.376, 0.106, 15.46], [0.948, 5.238, 21.934], [5.077, 10.489, 22.23], [6.273, 6.762, 18.012], [10.425, 0.116, 20.193], [5.387, 10.132, 19.952], [2.271, 7.781, 18.83], [3.661, 8.743, 21.747], [1.608, 1.166, 16.168], [10.333, 6.932, 20.094], [4.359, 10.197, 17.457], [7.765, 0.202, 19.62], [6.191, 8.74, 21.934], [5.08, 3.488, 22.227], [8.956, 1.846, 19.549], [7.752, 3.504, 19.522], [6.193, 1.737, 21.941], [5.782, 4.921, 18.102], [10.334, 6.99, 22.216], [0.656, 8.693, 19.37], [8.966, 6.992, 23.685], [6.523, 10.487, 23.752], [7.668, 8.741, 23.319], [8.919, 5.241, 21.732], [8.464, 8.883, 16.52], [1.269, 3.489, 23.754], [8.964, 10.492, 23.696], [3.665, 1.736, 21.747], [2.339, 10.197, 19.528], [6.4, 0.395, 17.889], [2.942, 7.7, 14.483], [7.671, 1.738, 23.323], [10.331, 10.492, 22.22], [3.713, 3.485, 23.703], [3.452, 1.41, 16.778], [1.627, 1.507, 19.723], [6.193, 5.24, 21.933], [6.524, 3.493, 23.748], [1.272, 6.987, 23.749], [6.875, 10.207, 16.031], [8.964, 3.491, 23.688], [10.246, 1.679, 16.363], [3.665, 5.235, 21.747], [7.004, 3.538, 17.502], [0.947, 1.74, 21.938], [6.525, 6.991, 23.747], [7.02, 8.854, 18.087], [0.428, 3.711, 12.266], [3.893, 1.225, 13.259], [7.909, 6.204, 13.963], [0.064, 6.427, 14.989], [6.23, 5.03, 13.978], [8.187, 8.504, 14.472], [10.304, 1.341, 11.438], [10.078, 4.416, 11.45], [2.892, 2.256, 18.482], [9.927, 3.425, 15.577], [8.051, 0.093, 13.848], [4.073, 3.635, 13.014], [4.427, 8.551, 15.348], [7.371, 7.441, 14.294], [8.743, 4.202, 11.581], [7.214, 4.219, 15.581], [9.156, 5.266, 15.659], [7.825, 6.945, 16.592], [6.154, 10.476, 10.209], [8.152, 1.713, 17.576], [2.658, 5.524, 11.963], [1.579, 6.436, 13.649], [5.989, 7.486, 14.412]]}, "structure_after_r2SCAN": {"cell_angstrom": [10.5, 10.5, 29.0], "elements": "O O Si O Si O Si O O O O Si O Si O O Si O O O O O O Si O O O O Si O O O Si Si Si O O Si O O Si O Si O O Si Si O O Si O Si Si O Si Si O O O O O O O O O O O Si O O Si Si O O Hf Hf O O O Hf Hf O O O O Hf Hf O Hf O Hf Hf O O O O O O O Hf Hf O O O O O O O O O Hf Hf O O O Hf Hf O O Hf O Hf O O O O Hf O Hf Hf O Hf Hf O O O O O Hf O Hf O O O O Zr O O Zr O O B O O Zr O Zr B O O Zr O O O O Zr O", "tags": "00001100111011010101000000110000100001011011001110101111010001100100101011122122111212212221211121221111211112211212122221222111222112221212122111111111111111111111111", "positions_angstrom": [[2.664, 7.051, 7.463], [5.564, 3.476, 7.934], [6.219, 0.589, 6.964], [2.446, 10.055, 8.874], [3.903, 4.743, 11.628], [5.428, 8.394, 11.61], [6.163, 3.412, 6.434], [1.375, 8.033, 5.43], [0.451, 7.255, 12.12], [6.798, 6.664, 10.026], [-0.106, 5.203, 10.638], [8.824, 4.387, 7.252], [5.243, 5.748, 11.805], [7.781, 2.638, 12.084], [7.292, 1.156, 8.076], [6.333, 3.025, 12.748], [5.41, 6.345, 5.94], [4.159, 7.072, 9.808], [6.736, 7.254, 5.631], [0.589, 9.453, 10.402], [0.376, 8.959, 7.681], [8.032, 5.595, 7.932], [9.531, 3.603, 8.492], [0.558, 3.048, 8.514], [3.46, 4.846, 8.512], [6.916, 9.828, 6.23], [6.254, 0.071, 12.771], [7.411, 2.007, 10.64], [0.179, 8.973, 6.083], [4.008, 6.889, 5.246], [3.392, 2.081, 8.534], [5.607, 4.732, 5.616], [1.145, 2.396, 11.562], [7.649, 8.38, 6.422], [3.836, 6.4, 8.39], [9.908, 4.815, 6.111], [5.872, 1.86, 5.967], [9.95, 10.394, 10.957], [5.21, 6.528, 7.539], [1.357, 7.342, 9.562], [3.556, 4.201, 14.616], [7.77, 8.082, 8.032], [5.45, 7.026, 10.782], [9.293, 7.266, 9.873], [9.162, 8.438, 5.784], [3.307, 0.58, 7.912], [8.024, 6.843, 8.994], [8.965, 9.701, 11.999], [2.52, 2.055, 12.303], [0.934, 4.253, 6.006], [10.17, 8.492, 17.422], [4.21, 3.451, 8.798], [7.604, 0.79, 9.598], [2.159, 4.888, 14.605], [1.258, 8.922, 9.046], [5.644, 9.983, 11.37], [0.987, 2.714, 5.384], [4.305, 3.658, 10.463], [1.383, 4.032, 7.535], [1.86, 5.415, 5.372], [4.829, 0.07, 7.66], [1.192, 2.851, 9.982], [9.126, 0.341, 9.645], [2.594, 0.757, 6.457], [7.766, 3.491, 6.452], [8.485, 1.709, 13.194], [0.278, 0.039, 5.576], [2.464, 6.873, 5.843], [4.32, 10.897, 11.295], [0.528, 1.597, 7.766], [0.185, 6.808, 10.601], [1.073, 1.298, 6.236], [9.027, 4.489, 17.257], [10.419, 3.118, 19.71], [7.303, 8.437, 19.641], [2.482, 8.403, 22.872], [1.012, 8.406, 21.478], [3.763, 2.657, 15.011], [8.982, 8.414, 21.271], [2.484, 1.401, 22.871], [4.026, 8.496, 18.518], [7.84, 6.461, 19.12], [5.447, 7.194, 19.376], [1.336, 10.154, 23.293], [4.792, 5.087, 15.16], [2.483, 4.899, 22.869], [10.4, 3.152, 21.756], [4.801, 7.481, 16.784], [7.737, 4.904, 22.856], [3.781, 6.652, 23.242], [5.146, 6.653, 21.766], [9.201, 4.915, 19.168], [3.78, 10.152, 23.247], [5.641, 1.783, 16.982], [4.209, 10.638, 14.429], [0.251, 1.413, 17.884], [8.983, 1.403, 21.274], [9.492, -0.268, 15.193], [1.015, 4.902, 21.473], [5.144, 10.153, 21.769], [6.343, 6.418, 17.556], [10.522, -0.219, 19.738], [5.483, 9.792, 19.426], [2.415, 7.384, 18.452], [3.728, 8.407, 21.286], [1.735, 0.822, 15.717], [10.434, 6.582, 19.658], [4.462, 9.883, 16.925], [7.857, -0.146, 19.214], [6.258, 8.404, 21.473], [5.147, 3.152, 21.766], [9.061, 1.48, 19.09], [7.873, 3.152, 19.103], [6.26, 1.401, 21.479], [5.906, 4.573, 17.771], [10.402, 6.653, 21.755], [0.821, 8.333, 18.976], [9.033, 6.656, 23.224], [6.59, 10.151, 23.291], [7.735, 8.404, 22.858], [8.986, 4.905, 21.271], [8.685, 8.436, 16.124], [1.336, 3.153, 23.293], [9.032, 10.156, 23.234], [3.732, 1.4, 21.285], [2.437, 9.864, 19.008], [6.513, 0.042, 17.471], [3.096, 7.858, 14.267], [7.738, 1.402, 22.862], [10.398, 10.156, 21.759], [3.78, 3.149, 23.242], [3.56, 1.177, 16.341], [1.728, 1.184, 19.274], [6.26, 4.904, 21.472], [6.591, 3.157, 23.287], [1.339, 6.65, 23.287], [6.902, 9.786, 15.569], [9.031, 3.155, 23.227], [10.404, 1.376, 15.915], [3.732, 4.899, 21.286], [7.101, 3.2, 17.119], [1.014, 1.404, 21.477], [6.592, 6.655, 23.286], [7.226, 8.512, 17.638], [0.389, 3.635, 12.307], [4.333, 1.532, 12.96], [7.946, 5.894, 13.596], [0.032, 6.432, 14.86], [6.201, 4.823, 13.786], [8.336, 8.184, 14.064], [10.65, 1.147, 11.669], [9.956, 4.308, 11.555], [2.995, 1.964, 18.088], [10.14, 3.177, 15.213], [8.102, -0.194, 13.656], [4.151, 3.924, 13.048], [4.718, 8.63, 15.03], [7.47, 7.159, 13.922], [8.623, 4.0, 11.733], [7.324, 3.914, 15.219], [9.272, 4.968, 15.275], [7.91, 6.556, 16.184], [6.588, 10.119, 10.077], [8.229, 1.356, 17.154], [2.605, 5.603, 11.872], [1.644, 6.599, 13.598], [6.105, 7.27, 14.1]]}, "run_times": ["melt and quench of 2 cells with the learned potential PET-MAD, 64 runs (167 atoms): 2,121 to 6,222 s each on 4 vCPUs (AMD EPYC, Intel Xeon).", "r²SCAN relaxation, 128 runs (167 atoms): 126 to 1,137 s each on 16 vCPUs (AMD EPYC, Intel Xeon).", "HSE06 single point, 4 runs (167 atoms): 639 to 1,405 s each on 16 vCPUs (AMD EPYC, Intel Xeon)."]}